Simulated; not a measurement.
{"formula": "Ti2Fe2RhIrAl2", "space_group": "P-4m2", "property": "orbital make-up of the electronic states", "method": {"name": "r²SCAN, with Löwdin's projections of the states", "program": "our DFT code", "known_error": "In our tests on 61 crystals, our DFT code and VASP agreed within 0.05 eV on a centre and 1 point on a share nine times in ten, but another choice of orbitals often changes a share by 10 to 60% of itself, and typically moves a centre by 0.1 eV, or by 0.3 for an early metal's d and 0.7 for a metal's p."}, "notes": ["Our DFT code projects the states on free atoms' orbitals, made orthogonal by Löwdin's method, and our own script averages over energy, so counts and shares are approximate.", "A shell's centre is the mean energy of the middle 80% of its filled states, over all its element's atoms, and its marks are the means around their 10% and 90% points. Its count includes its share of the bonds, so a formally empty shell has one too.", "Energies are from the valence-band top, and states are counted down to −12 eV, or −17 for Ti 3d and Al 3p. A shell may have gaps between its marks, so its centre is a mean and needn't be a level. Weight in a distant band can pull a mark far out, and the centre too.", "The shares of the highest filled and the lowest empty state are means over any states that are degenerate with them. Those within 0.3 eV can differ, since a flatter band nearby can outweigh that state.", "The rest of the states lies in shells that aren't named, such as most elements' outer s, or in no orbital, as between the atoms. Most metals' empty p shells aren't projected on, so their neighbours' counts and shares take in part of that weight.", "These states are calculated without spin–orbit coupling, which would split Ir 5d.", "The remaining notes are on the crystal's structure and ground state.", "In an intermetallic compound, boride, carbide or silicide of a transition metal, the gap in r²SCAN can be too wide as well as too narrow."], "values": {"filled_shells": {"Ti 3d": {"electrons_per_atom": 2.8, "centre_eV": -2.68, "lower_mark_eV": -5.4, "upper_mark_eV": -1.0}, "Fe 3d": {"electrons_per_atom": 7.0, "centre_eV": -1.52, "lower_mark_eV": -3.5, "upper_mark_eV": -0.8}, "Rh 4d": {"electrons_per_atom": 8.3, "centre_eV": -3.62, "lower_mark_eV": -5.1, "upper_mark_eV": -1.8}, "Ir 5d": {"electrons_per_atom": 8.0, "centre_eV": -3.83, "lower_mark_eV": -5.5, "upper_mark_eV": -1.8}, "Al 3p": {"electrons_per_atom": 2.5, "centre_eV": -3.67, "lower_mark_eV": -6.2, "upper_mark_eV": -1.2}}, "shares_within_0.3_eV_of_the_valence_band_top_percent": {"Fe 3d": 40, "Ti 3d": 33, "Ir 5d": 8, "Rh 4d": 6, "Al 3p": 3, "the rest": 10}, "shares_within_0.3_eV_of_the_conduction_band_bottom_percent": {"Fe 3d": 59, "Rh 4d": 20, "Ti 3d": 11, "Al 3p": 4, "Ir 5d": 3, "the rest": 2}, "shares_of_the_highest_filled_state_percent": {"Ti 3d": 41, "Fe 3d": 32, "Ir 5d": 8, "Rh 4d": 5, "Al 3p": 1, "the rest": 12}, "shares_of_the_lowest_empty_state_percent": {"Fe 3d": 70, "Rh 4d": 27, "Ti 3d": 3}}, "structure": {"cell": {"a": 4.197, "c": 5.935}, "sites": [["Ti", "2g", 0, 0.5, 0.249], ["Fe", "1a", 0, 0, 0], ["Fe", "1c", 0.5, 0.5, 0.5], ["Rh", "1b", 0.5, 0.5, 0], ["Ir", "1d", 0, 0, 0.5], ["Al", "2g", 0, 0.5, 0.7508]], "relaxed_in": "r²SCAN", "starting_structure": "a calculated one from the Open Quantum Materials Database"}, "ground_state": {"method": "r²SCAN", "program": "our DFT code", "energy_above_hull_meV_per_atom": 0, "magnetic_order": "none"}, "run_times": {"this_property": ["Our DFT code, r²SCAN single point with density of states (8 atoms, 245 k-points, 1,690-point k-mesh for the density of states): 45 s on 4 vCPUs (AMD EPYC)."]}}